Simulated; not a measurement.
{"formula": "Y6As5S", "space_group": "C2/m", "property": "relaxed structure and formation energy", "method": {"name": "r²SCAN", "program": "dft", "known_error": "On compounds other than oxides and halides in our tests, it missed measured formation enthalpies by 0.06 eV per atom and volumes by 1.6% on average. Its competing phases and elements may have used any of our builds. Put on one zero, their energies agreed within 0.13 meV per atom in nine of ten, but about one magnetic run in fifty ended in another state."}, "notes": ["A learned potential took the relaxation's first steps, and DFT finished it. No distortion of lower symmetry was looked for, except any that an order of spins or orbitals brings, so the crystal may be unstable against one.", "The hull is built from a list of measured and predicted phases of these elements, in the same method. Most of those were relaxed by a learned potential and then loosely by DFT, which in a few left the potential's cell as it was.", "In our tests the cohesive energies of 22 transition metals missed by 0.4 eV per atom on average, and a compound carries its elements' errors in proportion.", "The states at the Fermi level are averaged over about 0.1 eV.", "A label such as Y1 counts that element's sites, in the structure's order.", "The formation energy is relative to hcp Y (ferromagnetic in r²SCAN, unlike the real metal; the moments lower that metal by about 40 meV per Y atom), black As (not its usual form) and orthorhombic S₈.", "Our list of phases has no other structure of this formula, so none was compared."], "values": {"formation_energy_eV_per_atom": -1.928, "energy_above_hull_meV_per_atom": 0, "cohesive_energy_eV_per_atom": 5.43, "band_gap_eV": 0.0, "states_at_fermi_level_per_eV_per_atom": 0.16, "unenhanced_sommerfeld_coefficient_mJ_per_K2_per_mol_of_atoms": 0.39, "density_g_per_cm3": 5.39, "volume_Å3_per_atom": 24.12, "magnetic_order": "none", "dimensions_of_bonding": 3, "is_polar": false, "nearest_neighbours_Å": {"Y–As": 2.88, "Y–S": 2.89}, "neighbours": {"Y1": "5 As (3 at 2.88 and 2 at 2.89 Å) and 1 S at 2.90 Å [YAs₅S octahedron]", "Y2": "5 As (1 at 2.88 and 4 at 2.89 Å) and 1 S at 2.89 Å [YAs₅S octahedron]", "As1": "6 Y (2 at 2.88 and 4 at 2.89 Å)", "As2": "6 Y (4 at 2.88 and 2 at 2.89 Å)", "As3": "6 Y at 2.89 Å", "S": "6 Y (4 at 2.89 and 2 at 2.90 Å)"}, "lowest_mixture_of_other_formulas": [{"formula": "Y5As4S", "space_group": "I4/m", "share_of_atoms": 0.833, "formation_energy_eV_per_atom": -1.945, "structure_is_by_analogy": true}, {"formula": "YAs", "space_group": "Fm-3m", "share_of_atoms": 0.167, "formation_energy_eV_per_atom": -1.816, "structure_is_from": "the Materials Project"}], "energy_above_that_mixture_meV_per_atom": -4}, "structure": {"cell": {"a": 7.081, "b": 12.254, "c": 7.077, "beta": 109.52}, "sites": [["Y", "4i", 0.2496, 0, 0.7513], ["Y", "8j", 0.2495, 0.1671, 0.2495], ["As", "2a", 0, 0, 0], ["As", "4g", 0, 0.3336, 0], ["As", "4h", 0, 0.1667, 0.5], ["S", "2d", 0, 0.5, 0.5]], "relaxed_in": "r²SCAN", "before_relaxation": {"source": "a calculated one from the Alexandria database", "space_group": "C2/m", "cell": {"a": 7.094, "b": 12.278, "c": 7.096, "beta": 109.44}, "sites": [["Y", "4i", 0.2503, 0, 0.7512], ["Y", "8j", 0.25, 0.1666, 0.25], ["As", "2a", 0, 0, 0], ["As", "4g", 0, 0.3333, 0], ["As", "4h", 0, 0.1667, 0.5], ["S", "2d", 0, 0.5, 0.5]]}}, "notes_on_the_results": {"notes": ["Through its 5 As and 1 S, each Y shares edges with 12 Y, and corners with 6 Y (Y–As/S–Y 180°).", "The relaxed crystal is itself among the listed phases, one from Alexandria.", "No lower state came from starting with parallel spins."]}, "run_times": {"relaxation_and_ground_state": ["The learned potential PET-MAD, first guess at the structure, which DFT may not use (12 atoms): 11 s on 4 vCPUs (AMD EPYC).", "r²SCAN single point, 2 runs (12 atoms): 16 s (5×5×5 k-mesh, light settings) and 24 s (32 k-points, spin-polarised) on 4 vCPUs (Intel Xeon).", "r²SCAN single point, 3 runs (12 atoms): from 7 s (5×5×5 k-mesh, spin-polarised, light settings) to 11 s (288 k-points) on 16 vCPUs, summing to 27 s.", "r²SCAN relaxation (12 atoms, 135 k-points, 4 steps): 12 s on 16 vCPUs (Intel Xeon).", "r²SCAN single point with band energies (12 atoms, 180 k-points, bands at 230 k-points): 20 s on 16 vCPUs (Intel Xeon).", "Together these used 19 vCPU-minutes."]}}